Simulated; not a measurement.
{"formula": "C15H16N2O6", "space_group": "P2_1", "property": "relaxed structure and formation energy", "method": {"name": "r²SCAN+rVV10", "program": "dft", "known_error": "On molecular and organic crystals with hydrogen in our tests, none with a Hubbard U, it put 14 formation energies 0.1 eV per atom below their measured enthalpies, and made volumes 5% too small, on average. Its competing phases and elements may have used any of our builds. Put on one zero, their energies agreed within 0.13 meV per atom in nine of ten, but about one magnetic run in fifty ended in another state."}, "notes": ["The hull is built from a list of measured and predicted phases of these elements, in the same method. Most of those were relaxed by a learned potential and then loosely by DFT, which in a few left the potential's cell as it was.", "The formation energy leaves out zero-point energy, which matters with so much hydrogen.", "The cohesive energy is relative to free atoms, and not to free molecules.", "An organic compound can lie far above the hull and still keep, since its bonds change only over high barriers.", "The groups are judged by their atoms' distances, and leave out bonds to metals.", "A label such as C1 counts that element's sites, in the structure's order.", "The formation energy is relative to graphite, H₂ molecules, O₂ molecules and N₂ molecules.", "Our list of phases has no other structure of this formula, so none was compared.", "In a crystal of molecules, the gap in r²SCAN+rVV10 was typically 35 to 45% narrower than by G₀W₀ in our tests."], "caution": "Some of these results are doubtful; see the notes after them.", "structure": {"cell": {"a": 7.497, "b": 8.691, "c": 10.814, "beta": 92.65}, "sites": [["C", "2a", 0.0139, 0, 0.3719], ["C", "2a", -0.0099, 0.3436, 0.6009], ["C", "2a", 0.0168, 0.4318, 0.0873], ["C", "2a", 0.0622, 0.5531, 0.7395], ["C", "2a", 0.0698, 0.2417, 0.6855], ["C", "2a", 0.1425, 0.4511, 0.8251], ["C", "2a", 0.1465, 0.2947, 0.7974], ["C", "2a", 0.1885, 0.3361, 0.1083], ["C", "2a", 0.2149, 0.5174, 0.9461], ["C", "2a", 0.2824, 0.3448, 0.235], ["C", "2a", 0.3507, 0.7877, 0.1846], ["C", "2a", 0.4344, 0.9844, 0.6862], ["C", "2a", 0.4736, 0.449, 0.0841], ["C", "2a", 0.5233, 0.722, 0.4335], ["C", "2a", 0.4808, 0.3792, 0.2147], ["H", "2a", 0.0393, 0.9691, 0.8265], ["H", "2a", 0.0682, 0.8029, 0.4865], ["H", "2a", 0.0584, 0.6752, 0.76], ["H", "2a", 0.0772, 0.0801, 0.4369], ["H", "2a", 0.0835, 0.8668, 0.9675], ["H", "2a", 0.0736, 0.1201, 0.6635], ["H", "2a", 0.1656, 0.2151, 0.084], ["H", "2a", 0.2234, 0.7964, 0.1329], ["H", "2a", 0.2104, 0.2144, 0.8622], ["H", "2a", 0.2977, 0.6178, 0.9299], ["H", "2a", 0.3374, 0.7537, 0.711], ["H", "2a", 0.3683, 0.8871, 0.2456], ["H", "2a", 0.397, 0.7429, 0.4766], ["H", "2a", 0.3832, 0.164, 0.5023], ["H", "2a", 0.4614, 0.7779, 0.1232], ["H", "2a", 0.5823, 0.8309, 0.4063], ["O", "2a", 0.0723, 0.565, 0.0222], ["O", "2a", 0.217, 0.3239, 0.3329], ["O", "2a", 0.3348, 0.6484, 0.2558], ["O", "2a", 0.3064, 0.9356, 0.6219], ["O", "2a", 0.4245, 0.7395, 0.7807], ["O", "2a", 0.4104, 0.0263, 0.9608], ["N", "2a", 0.3136, 0.4097, 0.0264], ["N", "2a", 0.4907, 0.6219, 0.328]], "relaxed_in": "r²SCAN+rVV10", "before_relaxation": {"source": "a measured one from the Crystallography Open Database", "space_group": "P2_1", "cell": {"a": 7.474, "b": 9.252, "c": 10.829, "beta": 92.25}, "sites": [["C", "2a", 0.0093, 0, 0.3766], ["C", "2a", 0.0102, 0.3547, 0.5934], ["C", "2a", 0.0227, 0.4429, 0.0869], ["C", "2a", 0.0596, 0.5508, 0.7363], ["C", "2a", 0.0967, 0.2612, 0.6761], ["C", "2a", 0.1483, 0.4577, 0.8197], ["C", "2a", 0.1662, 0.3126, 0.7897], ["C", "2a", 0.1933, 0.349, 0.1001], ["C", "2a", 0.218, 0.5225, 0.9406], ["C", "2a", 0.2908, 0.3467, 0.2259], ["C", "2a", 0.3274, 0.7732, 0.1886], ["C", "2a", 0.4463, 0.992, 0.6852], ["C", "2a", 0.4757, 0.4656, 0.0806], ["C", "2a", 0.4768, 0.6977, 0.4464], ["C", "2a", 0.4859, 0.3941, 0.2087], ["H", "2a", 0.0178, 0.9726, 0.831], ["H", "2a", 0.0358, 0.8195, 0.4839], ["H", "2a", 0.0463, 0.6499, 0.7569], ["H", "2a", 0.0694, 0.064, 0.4329], ["H", "2a", 0.0753, 0.8889, 0.9567], ["H", "2a", 0.1089, 0.1619, 0.6555], ["H", "2a", 0.1687, 0.2484, 0.0702], ["H", "2a", 0.2196, 0.787, 0.1354], ["H", "2a", 0.2254, 0.2483, 0.8462], ["H", "2a", 0.2944, 0.6083, 0.9232], ["H", "2a", 0.332, 0.788, 0.723], ["H", "2a", 0.3383, 0.8528, 0.2481], ["H", "2a", 0.3678, 0.6802, 0.4916], ["H", "2a", 0.4185, 0.1665, 0.503], ["H", "2a", 0.433, 0.7715, 0.1378], ["H", "2a", 0.4869, 0.801, 0.4283], ["O", "2a", 0.0734, 0.5662, 0.0164], ["O", "2a", 0.229, 0.3109, 0.3221], ["O", "2a", 0.3144, 0.6376, 0.2545], ["O", "2a", 0.3205, 0.9493, 0.6181], ["O", "2a", 0.4026, 0.7716, 0.7923], ["O", "2a", 0.4123, 0.0449, 0.961], ["N", "2a", 0.319, 0.4222, 0.0203], ["N", "2a", 0.4683, 0.6164, 0.3312]]}}, "values": {"formation_energy_eV_per_atom": -0.257, "energy_above_hull_meV_per_atom": 296, "cohesive_energy_eV_per_atom": 4.87, "band_gap_eV": 3.4, "gap_is_direct": true, "least_direct_gap_eV": 3.4, "density_g_per_cm3": 1.51, "volume_Å3_per_atom": 9.02, "magnetic_order": "none", "covalent_groups_of_non_metals_per_formula_unit": {"C15H16N2O6": 1}, "dimensions_of_bonding": 0, "is_polar": true, "nearest_neighbours_Å": {"H–O": 0.98, "C–H": 1.08, "C–O": 1.2, "C–N": 1.33, "C–C": 1.39, "O–N": 1.39}, "neighbours": {"C1, C2, C4, C5 and C7": "1 H at 1.08 to 1.09 Å and 2 C at 1.39 to 1.40 Å (C–C–C 120 to 121°)", "C3": "2 H at 1.09 Å (110° apart), 1 O at 1.43 Å and 1 C at 1.54 Å (O–C–C 104°)", "C6": "3 C (1 at 1.39, 1 at 1.40 and 1 at 1.51 Å)", "C8": "1 H at 1.10 Å, 1 N at 1.47 Å and 2 C at 1.51 and 1.54 Å", "C9": "1 H at 1.09 Å, 1 O at 1.44 Å, 1 N at 1.46 Å and 1 C at 1.51 Å", "C10": "1 O at 1.20 Å and 2 C at 1.51 and 1.54 Å", "C11": "3 H at 1.09 Å and 1 O at 1.44 Å", "C12 and C13": "1 O at 1.22 to 1.23 Å, 1 N at 1.33 to 1.37 Å (O–C–N 124 to 126°) and 1 C at 1.53 to 1.54 Å", "C14": "3 H at 1.09 Å and 1 N at 1.45 Å", "C15": "1 O at 1.41 Å and 3 C (1 at 1.53 and 2 at 1.54 Å)", "H1, H2, H3, H4, H5, H6, H7, H8, H9, H10, H12, H13, H14, H15 and H16": "1 C at 1.08 to 1.10 Å", "H11": "1 O at 0.98 Å, facing 1 O at 1.86 Å (O–H···O 125°)", "O1": "2 C at 1.43 and 1.44 Å (107° apart)", "O2, O4 and O6": "1 C at 1.20 to 1.23 Å", "O3": "1 N at 1.39 Å and 1 C at 1.44 Å (N–O–C 110°)", "O5": "1 H at 0.98 Å and 1 C at 1.41 Å", "N1": "3 C (1 at 1.37, 1 at 1.46 and 1 at 1.47 Å)", "N2": "2 C at 1.33 and 1.45 Å and 1 O at 1.39 Å"}, "lowest_mixture_of_other_formulas": [{"formula": "C", "share_of_atoms": 0.372}, {"formula": "H2O", "space_group": "R-3", "share_of_atoms": 0.231, "formation_energy_eV_per_atom": -1.067, "structure_is_from": "the Materials Project"}, {"formula": "(NH4)2CO3·H2O", "space_group": "Pnma", "share_of_atoms": 0.218, "formation_energy_eV_per_atom": -0.855, "structure_is_from": "OQMD"}, {"formula": "NH3·H2O", "space_group": "Pbca", "share_of_atoms": 0.179, "formation_energy_eV_per_atom": -0.675}], "energy_above_that_mixture_meV_per_atom": 296}, "measured": ["Measured at 140 K: a = 7.474 Å, b = 9.252 Å, c = 10.829 Å and β = 92.25° (Tan et al., Organic & biomolecular chemistry, 2017; COD 7155480). The relaxed volume is 5.9% smaller. In the measured cell, the relaxed fractional coordinates put the farthest atom 0.82 Å from its measured place."], "notes_on_the_results": {"notes": ["DFT reaches this structure both by itself and after a learned potential has taken the relaxation's first steps. No distortion of lower symmetry was looked for, except any that an order of spins or orbitals brings, so the crystal may be unstable against one.", "The crystal's relaxation moved far from the starting structure.", "Its volume ends 6% smaller and its cell's b ends 6% shorter than in the measured structure from which it began. The calculation leaves out thermal and zero-point expansion.", "The strongest bonds, judged by their lengths, form separate C₁₅H₁₆O₆N₂ groups, and the shortest contact between those is H–H at 2.12 Å. Between atoms other than H it is C–O at 3.11 Å.", "No moments survive from a start with parallel spins.", "The band gap is direct, at the zone-boundary point k = (0, 0, 0.5). The valence bands are as high at the zone-boundary point k = (0, 0.5, 0), to within 0.01 eV. Here k is in the reciprocal axes of the conventional cell."]}, "run_times": {"relaxation_and_ground_state": ["The learned potential PET-MAD, first guess at the structure, which DFT may not use (78 atoms): 75 s on 4 vCPUs (AMD EPYC).", "r²SCAN+rVV10 single point, 2 runs (78 atoms, 12 k-points, spin-polarised): 27 to 29 s each on 16 vCPUs (Intel Xeon).", "r²SCAN+rVV10 relaxation, 5 runs (78 atoms): from 9 s (18 k-points, 2 steps) to 1.9 min (12 k-points, 19 steps) on 16 vCPUs, summing to 4.2 min.", "r²SCAN+rVV10 single point with band energies, 2 runs (78 atoms, 18 k-points): 28 s (bands at 47 k-points) and 51 s (bands at 28 k-points) on 16 vCPUs.", "Together these used 1.8 vCPU-hours."]}}